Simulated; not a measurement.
{"formula": "Ti2S3", "space_group": "R-3c", "property": "relaxed structure and formation energy", "method": {"name": "r²SCAN", "program": "dft", "known_error": "On compounds other than oxides and halides in our tests, it missed measured formation enthalpies by 0.06 eV per atom and volumes by 1.6% on average. Its competing phases and elements may have used any of our builds. Put on one zero, their energies agreed within 0.13 meV per atom in nine of ten, but about one magnetic run in fifty ended in another state."}, "notes": ["A learned potential took the relaxation's first steps, and DFT finished it. No distortion of lower symmetry was looked for, except any that an order of spins or orbitals brings, so the crystal may be unstable against one.", "The hull is built from a list of measured and predicted phases of these elements, in the same method. Most of those were relaxed by a learned potential and then loosely by DFT, which in a few left the potential's cell as it was.", "In our tests the cohesive energies of 22 transition metals missed by 0.4 eV per atom on average, and a compound carries its elements' errors in proportion.", "The states at the Fermi level are averaged over about 0.1 eV.", "The formation energy is relative to ω-Ti (lower in r²SCAN than its usual form) and orthorhombic S₈."], "structure": {"cell": {"a": 6.053, "c": 16.865}, "sites": [["Ti", "12c", 0, 0, 0.1657], ["S", "18e", 0.3283, 0, 0.25]], "relaxed_in": "r²SCAN", "before_relaxation": {"source": "a calculated one from the Alexandria database", "space_group": "R-3c", "cell": {"a": 6.038, "c": 16.998}, "sites": [["Ti", "12c", 0, 0, 0.1654], ["S", "18e", 0.3299, 0, 0.25]]}}, "values": {"formation_energy_eV_per_atom": -1.576, "energy_above_hull_meV_per_atom": 64, "cohesive_energy_eV_per_atom": 5.22, "band_gap_eV": 0.0, "states_at_fermi_level_per_eV_per_atom": 0.61, "unenhanced_sommerfeld_coefficient_mJ_per_K2_per_mol_of_atoms": 1.43, "density_g_per_cm3": 3.57, "volume_Å3_per_atom": 17.84, "magnetic_order": "none", "dimensions_of_bonding": 3, "is_polar": false, "nearest_neighbours_Å": {"Ti–S": 2.44}, "neighbours": {"Ti": "6 S (3 at 2.44 and 3 at 2.46 Å) and 1 Ti at 2.84 Å [TiS₆ octahedron]", "S": "4 Ti (2 at 2.44 and 2 at 2.46 Å)"}, "lowest_mixture_of_other_formulas": [{"formula": "Ti5S8", "space_group": "C2/m", "share_of_atoms": 0.65, "formation_energy_eV_per_atom": -1.606, "structure_is_from": "the Materials Project"}, {"formula": "Ti3S4", "space_group": "P6_3/m", "share_of_atoms": 0.35, "formation_energy_eV_per_atom": -1.663, "structure_is_by_analogy": true}], "energy_above_that_mixture_meV_per_atom": 50}, "measured": ["Measured on Ti2S3 (phase not stated): density 3.58 g/cm³.", "Measured on Ti2S3 (cubic, Fd-3m): density 3.584 g/cm³."], "notes_on_the_results": {"notes": ["Through its 6 S, Ti shares a face with 1 Ti, edges with 3 Ti, and corners with 9 Ti (Ti–S–Ti 130 to 132°).", "The crystal lies 64 meV per atom above another structure of this formula, one built by analogy with a form of Hf₂Se₃, in space group Cc. That structure has a formation energy of −1.641 eV per atom and 17.5 Å³ per atom, and is listed with 20 atoms in its primitive cell. On its own mesh of k-points, that structure's gap is zero in r²SCAN (a full calculation may find another magnetic order, and a gap that differs by about 1 eV).", "No lower state came from starting with parallel or opposed spins."]}, "run_times": {"relaxation_and_ground_state": ["The learned potential PET-MAD, first guess at the structure, which DFT may not use (10 atoms): 14 s on 4 vCPUs (AMD EPYC).", "r²SCAN single point, 9 runs (10 atoms): from 9 s (6×6×6 k-mesh, light settings) to 28 s (6×6×6 k-mesh, spin-polarised, light settings) on 4 vCPUs (Intel Xeon), summing to 2.8 min.", "r²SCAN single point, 2 runs (20 atoms, 108 k-points, spin-polarised, light settings): 12 s each on 16 vCPUs (Intel Xeon).", "r²SCAN relaxation (10 atoms, 245 k-points, 5 steps): 9 s on 16 vCPUs (Intel Xeon).", "r²SCAN single point with band energies (10 atoms, 320 k-points, bands at 162 k-points): 12 s on 16 vCPUs (Intel Xeon).", "Together these used 24 vCPU-minutes."]}}